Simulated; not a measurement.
{"formula": "Ru2TaIn", "space_group": "P4/mmm", "property": "optical response and colour of a metal", "method": {"name": "r²SCAN", "program": "dft", "known_error": "In our tests on 21 metals, its reflectance near 633 nm missed the measured one by 4 percentage points in the median, but by 19 to 28 in copper, TiN and AuAl₂, and in an earlier test by 38 in VN."}, "notes": ["The spectrum is that of independent particles, without local fields or spin–orbit coupling. The free electrons' damping isn't calculated, but taken as 0.1 eV. The transitions between bands are smeared by 0.1 eV, and their lifetimes, which would smooth peaks and dips, are left out.", "A reflectance is a flat surface's at normal incidence, and the colour is that of its mirror reflection in daylight. They and ε are means over polarisations. The film is free-standing and has that mean ε, and the sunlight is AM1.5G. The sphere is far smaller than the wavelength, and a value for a range is a mean over photon energy.", "The lowest plasmon is taken as the first energy at which ε₁ rises through zero with an ε₂ under 2, or under 5 if that zero is sharp. The strongest peak of energy loss can lie far higher. Over 8 eV ε₁ often grazes zero, so the plasmon can be many eV wide, and another zero could have counted. Its energy hasn't been tested against measurement."], "values": {"unscreened_plasma_energy_of_free_electrons_eV": 2.16, "least_unscreened_plasma_energy_over_polarisations_eV": 1.33, "polarisation_of_plasmon_and_onset": "along c", "lowest_plasmon_eV": 16.84, "interband_onset_eV": null, "reflectance_percent": {"450 nm": 55, "550 nm": 56, "633 nm": 52, "650 nm": 51}, "permittivity_at_633_nm": {"ε1": 26, "ε2": 22}, "interband_ε2": {"0.5 eV": 28, "0.75 eV": 18, "1 eV": 15, "1.25 eV": 18, "1.5 eV": 17, "2 eV": 23, "3 eV": 26, "5 eV": 10}, "colour_CIELAB": {"L*": 79, "a*": -3, "b*": -1, "C*": 3}, "sunlight_absorbed_by_an_opaque_piece_percent": 47, "daylight_through_a_10_nm_film_percent": 13, "width_of_hyperbolic_range_eV": 0.0, "absorption_of_a_small_sphere_in_water_um2_per_um3": {"400 to 700 nm": 6.6, "700 to 1350 nm": 3.0}, "mean_interband_ε2_from_800_to_2500_nm": 18}, "structure": {"cell": {"a": 4.432, "c": 3.233}, "sites": [["Ru", "2e", 0, 0.5, 0.5], ["Ta", "1a", 0, 0, 0], ["In", "1c", 0.5, 0.5, 0]], "relaxed_in": "r²SCAN", "starting_structure": "a calculated one from the Open Quantum Materials Database"}, "ground_state": {"method": "r²SCAN", "program": "dft", "energy_above_hull_meV_per_atom": 93, "magnetic_order": "none"}, "notes_on_the_results": {"notes": ["The free electrons' plasma energy is 2.16 eV (1.3 across c and 3.2 along c). The plasmon is given for light polarised along c, where the crystal conducts best. That polarisation's ε₁ first rises through zero at 1.06 eV, but with an ε₂ of 16 that is too damped to count as a plasmon. The lowest zero that is sharp, or has little loss, is the plasmon at 16.84 eV.", "Up to 8 eV, the mean ε₂ of the transitions between bands has a local peak of 34 at 2.4 eV. For light polarised along c, the ε₂ of the transitions between bands is already over 1 at 0.3 eV, the lowest energy that is looked at, so no onset is given. A clear window, in which it stays under 1 just above the plasmon, is looked for only where the plasmon lies under 5 eV.", "At 633 nm, depending on the polarisation, it reflects 54% across c and 49% along c, a contrast of 4 points by the unrounded values.", "The absorption of a small sphere of it in water has no strong, clear peak between 0.5 and 5 eV, but rises to 51 μm² per μm³ by 5 eV. The sphere's plasmon needs ε₁ near −3.5 and a small ε₂.", "From 0.3 eV, the lowest energy that is looked at, to 1.06 eV, ε₁ is negative for one polarisation and positive for another, and that is the widest of several such stretches. But to count as hyperbolic it has to be larger in size than ε₂ in both, and no such range is 0.05 eV wide. Within that stretch it comes nearest at 0.60 eV, where ε is 32 + 12i across c and −28 + 49i along c.", "The remaining notes are on the crystal's structure and ground state.", "The crystal lies 93 meV per atom above another structure of this formula, one from the Materials Project in space group Fm-3m."]}, "run_times": {"this_property": ["r²SCAN single point with independent-particle optics (4 atoms, 882 k-points, 441-point k-mesh for the optics, 65 bands, k·p interpolation between the k-points): 51 s on 4 vCPUs (Intel Xeon)."]}}